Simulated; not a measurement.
{"formula": "La8SbAs3Te4", "space_group": "R-3m", "property": "relaxed structure and formation energy", "method": {"name": "r²SCAN+rVV10", "program": "dft"}, "notes": ["A learned potential took the relaxation's first steps, and DFT finished it. No distortion of lower symmetry was looked for, except any that an order of spins or orbitals brings, so the crystal may be unstable against one.", "The values with spin–orbit coupling rest on a further run, with no atom moved. All the others leave it out.", "The hull is built from a list of measured and predicted phases of these elements, in the same method. Most of those were relaxed by a learned potential and then loosely by DFT, which in a few left the potential's cell as it was.", "The states at the Fermi level are averaged over about 0.1 eV.", "A label such as La1 counts that element's sites, in the structure's order.", "The formation energy is relative to double hcp La, rhombohedral Sb, grey As and trigonal Te.", "Our list of phases has no other structure of this formula, so none was compared."], "values": {"formation_energy_eV_per_atom": -1.852, "energy_above_hull_meV_per_atom": 9, "cohesive_energy_eV_per_atom": 5.34, "band_gap_eV": 0.0, "states_at_fermi_level_per_eV_per_atom": 0.42, "unenhanced_sommerfeld_coefficient_mJ_per_K2_per_mol_of_atoms": 0.98, "density_g_per_cm3": 6.34, "volume_Å3_per_atom": 32.23, "magnetic_order": "none", "formation_energy_with_spin_orbit_eV_per_atom": -1.85, "band_gap_with_spin_orbit_eV": 0.0, "states_at_fermi_level_with_spin_orbit_per_eV_per_atom": 0.41, "dimensions_of_bonding": 3, "is_polar": false, "nearest_neighbours_Å": {"La–As": 3.06, "La–Sb": 3.16, "La–Te": 3.22}, "neighbours": {"La1": "3 As at 3.07 Å and 3 Te at 3.30 Å [LaAs₃Te₃ octahedron, angles 85 to 94°]", "La2": "2 As at 3.06 Å, 1 Sb at 3.16 Å and 3 Te (1 at 3.22 and 2 at 3.31 Å)", "Sb": "6 La at 3.16 Å [octahedron, angles 86 to 94°]", "As": "6 La (4 at 3.06 and 2 at 3.07 Å)", "Te1": "6 La at 3.22 Å", "Te2": "6 La (2 at 3.30 and 4 at 3.31 Å)"}, "lowest_mixture_of_other_formulas": [{"formula": "La2AsTe", "space_group": "R-3m", "share_of_atoms": 0.75, "formation_energy_eV_per_atom": -1.906, "structure_is_from": "Alexandria"}, {"formula": "La2SbTe", "space_group": "R-3m", "share_of_atoms": 0.25, "formation_energy_eV_per_atom": -1.725, "structure_is_by_analogy": true}], "energy_above_that_mixture_meV_per_atom": 9}, "structure": {"cell": {"a": 8.946, "c": 22.324}, "sites": [["La", "6c", 0, 0, 0.259], ["La", "18h", 0.162, 0.838, 0.5903], ["Sb", "3a", 0, 0, 0], ["As", "9e", 0.5, 0, 0], ["Te", "3b", 0, 0, 0.5], ["Te", "9d", 0.5, 0, 0.5]], "relaxed_in": "r²SCAN+rVV10", "before_relaxation": {"source": "a calculated one from the Alexandria database", "space_group": "R-3m", "cell": {"a": 8.971, "c": 22.384}, "sites": [["La", "6c", 0, 0, 0.259], ["La", "18h", 0.1619, 0.8381, 0.5902], ["Sb", "3a", 0, 0, 0], ["As", "9e", 0.5, 0, 0], ["Te", "3b", 0, 0, 0.5], ["Te", "9d", 0.5, 0, 0.5]]}}, "notes_on_the_results": {"notes": ["Through its 3 As and 3 Te, La1 shares edges with 12 La, and corners with 6 La (La–As/Te–La 180°). Through its 2 As and 3 Te, La2 shares edges with 8 La, and corners with 9 La (La–As/Te–La 88 to 180°). That count leaves out Sb.", "No lower state came from starting with parallel spins."], "on_the_method": {"known_error": "On compounds with a large volume per atom in our tests, it missed measured formation enthalpies by 0.06 eV per atom and volumes by 1.7% on average. Its competing phases and elements may have used any of our builds. Put on one zero, their energies agreed within 0.13 meV per atom in nine of ten, but about one magnetic run in fifty ended in another state."}}, "run_times": {"relaxation_and_ground_state": ["The learned potential PET-MAD, first guess at the structure, which DFT may not use (16 atoms): 11 s on 4 vCPUs (Intel Xeon).", "r²SCAN+rVV10 single point, 2 runs (16 atoms): 24 s (16 k-points, spin-polarised) and 24 s (4×4×4 k-mesh, light settings) on 4 vCPUs (AMD EPYC).", "r²SCAN+rVV10 single point, 3 runs (16 atoms): from 8 s (4×4×4 k-mesh, spin-polarised, light settings) to 25 s (432 k-points) on 16 vCPUs (AMD EPYC), summing to 47 s.", "r²SCAN+rVV10 relaxation (16 atoms, 108 k-points, 5 steps): 19 s on 16 vCPUs (AMD EPYC).", "r²SCAN+rVV10 single point with band energies (16 atoms, 108 k-points, bands at 60 k-points): 23 s on 16 vCPUs (AMD EPYC).", "r²SCAN+rVV10 single point with density of states (16 atoms, 50 k-points, 400-point k-mesh for the density of states): 19 s on 16 vCPUs (AMD EPYC).", "r²SCAN+rVV10+SOC single point with density of states (16 atoms, 50 k-points, 400-point k-mesh for the density of states): 67 s on 16 vCPUs (AMD EPYC).", "Together these used 51 vCPU-minutes."]}}